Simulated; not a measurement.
{"formula": "V4ZnC2S", "space_group": "P-6m2", "property": "relaxed structure and formation energy", "method": {"name": "r²SCAN", "program": "dft", "known_error": "On alloys and other crystals with few anions or none in our tests, it missed measured formation enthalpies by 0.05 eV per atom and volumes by 1.5% on average. Its competing phases and elements may have used any of our builds. Put on one zero, their energies agreed within 0.13 meV per atom in nine of ten, but about one magnetic run in fifty ended in another state."}, "notes": ["A learned potential took the relaxation's first steps, and DFT finished it. No distortion of lower symmetry was looked for, except any that an order of spins or orbitals brings, so the crystal may be unstable against one.", "The hull is built from a list of measured and predicted phases of these elements, in the same method. Most of those were relaxed by a learned potential and then loosely by DFT, which in a few left the potential's cell as it was.", "In our tests the cohesive energies of 22 transition metals missed by 0.4 eV per atom on average, and a compound carries its elements' errors in proportion.", "The states at the Fermi level are averaged over about 0.1 eV.", "A label such as V1 counts that element's sites, in the structure's order.", "Our list of phases has no other structure of this formula, so none was compared."], "structure": {"cell": {"a": 3.014, "c": 11.72}, "sites": [["V", "2g", 0, 0, 0.361], ["V", "2h", "1/3", "2/3", 0.1809], ["Zn", "1a", 0, 0, 0], ["C", "2i", "2/3", "1/3", 0.2644], ["S", "1d", "1/3", "2/3", 0.5]], "relaxed_in": "r²SCAN", "before_relaxation": {"source": "a calculated one from the Open Quantum Materials Database", "space_group": "P-6m2", "cell": {"a": 3.016, "c": 11.811}, "sites": [["V", "2g", 0, 0, 0.3602], ["V", "2h", "1/3", "2/3", 0.181], ["Zn", "1a", 0, 0, 0], ["C", "2i", "2/3", "1/3", 0.2648], ["S", "1d", "1/3", "2/3", 0.5]]}}, "values": {"formation_energy_eV_per_atom": -0.632, "energy_above_hull_meV_per_atom": 90, "cohesive_energy_eV_per_atom": 5.42, "band_gap_eV": 0.0, "states_at_fermi_level_per_eV_per_atom": 0.72, "unenhanced_sommerfeld_coefficient_mJ_per_K2_per_mol_of_atoms": 1.69, "density_g_per_cm3": 5.86, "volume_Å3_per_atom": 11.52, "magnetic_order": "none", "list_of_orders": [{"order": "parallel spins", "energy_meV_per_magnetic_atom": -0.9}, {"order": "no moments", "energy_meV_per_magnetic_atom": 0}], "dimensions_of_bonding": 3, "is_polar": false, "nearest_neighbours_Å": {"V–C": 2.0, "V–S": 2.38, "V–Zn": 2.74}, "neighbours": {"V1": "3 C at 2.08 Å, 3 S at 2.38 Å and 10 V (3 at 2.74, 6 at 3.01 and 1 at 3.26 Å) [VC₃S₃ octahedron, angles 78 to 94°]", "V2": "3 C at 2.00 Å, 9 V (3 at 2.74 and 6 at 3.01 Å) and 3 Zn at 2.74 Å", "Zn": "6 V at 2.74 Å and 6 Zn at 3.01 Å [anticuboctahedron]", "C": "6 V (3 at 2.00 and 3 at 2.08 Å)", "S": "6 V at 2.38 Å"}, "lowest_mixture_of_other_formulas": [{"formula": "V6C5", "space_group": "P3_112", "share_of_atoms": 0.458, "formation_energy_eV_per_atom": -0.662, "structure_is_from": "the Materials Project"}, {"formula": "VS", "space_group": "P6_3/mmc", "share_of_atoms": 0.25, "formation_energy_eV_per_atom": -1.319, "structure_is_from": "the Materials Project"}, {"formula": "VZn3", "space_group": "Pm-3m", "share_of_atoms": 0.167, "formation_energy_eV_per_atom": -0.106, "structure_is_from": "the Materials Project"}, {"formula": "V2C", "space_group": "Pnma", "share_of_atoms": 0.125, "formation_energy_eV_per_atom": -0.572, "structure_is_by_analogy": true}], "energy_above_that_mixture_meV_per_atom": 90}, "notes_on_the_results": {"notes": ["Through its 3 C and 3 S, V1 shares a face with 1 V, edges with 9 V, and corners with 9 V (V–C/S–V 137 to 176°). Through its 3 C, V2 shares edges with 3 V, and corners with 9 V (V–C–V 98 to 176°). That count leaves out Zn.", "The formation energy is relative to bcc V, hcp Zn, graphite and orthorhombic S₈.", "The V₂C in the mixture lies 9 meV per atom below a measured form, which is in space group Pbcn (COD 1533881).", "This is the lowest state found from 19 collinear starts. The list's distances and energies, per magnetic atom, are from rougher runs with fewer k-points, on the structure relaxed from parallel spins. With the two compared states relaxed and with the full k-points, the lowest of them loses its moments. The atoms that count as magnetic here are half of the V."]}, "run_times": {"relaxation_and_ground_state": ["The learned potential PET-OMat, first guess at the structure, which DFT may not use (8 atoms): 9 s on 4 vCPUs (Intel Xeon).", "r²SCAN single point, 19 runs: from 8 s (8 atoms, 432 k-points, light settings) to 80 s (8 atoms, 1,800 k-points, spin-polarised) on 4 vCPUs (AMD EPYC), summing to 7.5 min.", "r²SCAN single point, 10 runs (16 atoms, spin-polarised): from 14 s (288 k-points, light settings) to 92 s (900 k-points) on 16 vCPUs, summing to 5.4 min.", "r²SCAN relaxation (8 atoms, 588 k-points, 6 steps): 20 s on 4 vCPUs (AMD EPYC).", "r²SCAN single point with band energies (8 atoms, 676 k-points, bands at 216 k-points): 23 s on 4 vCPUs (AMD EPYC).", "Together these used 2.0 vCPU-hours."]}}